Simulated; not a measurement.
{"formula": "KHgPS4", "space_group": "P2_1/m", "property": "Bader charges", "method": {"name": "r²SCAN+rVV10, with Bader's analysis of the density", "program": "our DFT code", "known_error": "In our tests on over 100 crystals, our DFT code's and VASP's mean charges of an element differed by 0.01 e in the median, and by about 0.3 e at most, in perchlorates, where our DFT code's match a calculation with all the electrons."}, "notes": ["Sites are numbered by element in the order of the structure's list, and are given only where an element's atoms differ by 0.05 e or more.", "A Bader charge is not an oxidation state: in a salt it's usually smaller, and in an alloy it also counts how the atoms share the space.", "Our own script averages the atoms' charges, and gives any maximum of the density on a bond between two like atoms of a non-metal or metalloid to those atoms.", "The values leave out spin–orbit coupling.", "The remaining notes are on the crystal's structure and ground state.", "The gap in r²SCAN+rVV10 is typically 20 to 30% too narrow, by our tests."], "caution": "The crystal's structure or ground state is in some doubt; see the notes after the results.", "structure": {"cell": {"a": 6.139, "b": 6.85, "c": 8.472, "beta": 105.62}, "sites": [["K", "2e", 0.2536, 0.25, 0.0703], ["Hg", "2e", 0.2258, 0.25, 0.5474], ["P", "2e", 0.8049, 0.25, 0.6987], ["S", "2e", 0.5796, 0.25, 0.4662], ["S", "2e", 0.6547, 0.25, 0.8799], ["S", "4f", -0.0222, 0.5152, 0.283]], "relaxed_in": "r²SCAN+rVV10", "starting_structure": "a calculated one from the Alexandria database"}, "values": {"mean_charges_e": {"K": 0.85, "Hg": 0.69, "P": 1.63, "S": -0.79}, "charges_of_unlike_sites_e": {"S1": -0.67, "S2": -1.02, "S3": -0.74}, "mean_basin_volumes_Å3": {"K": 21.8, "Hg": 21.4, "P": 9.8, "S": 29.6}}, "ground_state": {"method": "r²SCAN+rVV10", "program": "our DFT code", "energy_above_hull_meV_per_atom": 40, "magnetic_order": "none"}, "notes_on_the_results": {"notes": ["The remaining notes are on the crystal's structure and ground state.", "The crystal's strongest bonds, judged by their lengths, formed layers before its relaxation, and now form a three-dimensional network."]}, "run_times": {"this_property": ["Our DFT code, r²SCAN+rVV10 single point with Bader charges (14 atoms, 120 k-points): 17 s on 16 vCPUs (Intel Xeon)."]}}